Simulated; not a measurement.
{"formula": "Mg2Bi", "space_group": "P4/nmm", "property": "band gap", "method": {"name": "HSE06, without phonons or spin–orbit coupling, but for the values that name the coupling", "program": "dft", "known_error": "In our tests HSE06 closed several narrow gaps, of up to 0.3 eV, and an optical one of 0.75 eV. A zero can also be false where the real crystal has a lower symmetry."}, "caution": "The crystal's structure or ground state is in some doubt; see the notes after the results.", "values": {"band_gap_eV": 0.0, "band_gap_with_spin_orbit_eV": 0.0}, "structure": {"origin_choice": 2, "cell": {"a": 4.53, "c": 7.43}, "sites": [["Mg", "2a", 0.75, 0.25, 0], ["Mg", "2c", 0.25, 0.25, 0.3195], ["Bi", "2c", 0.25, 0.25, 0.7238]], "relaxed_in": "r²SCAN+rVV10", "starting_structure": "a calculated one from the Alexandria database"}, "ground_state": {"method": "r²SCAN+rVV10", "program": "dft", "energy_above_hull_meV_per_atom": 91, "band_gap_eV": 0.0, "band_gap_with_spin_orbit_eV": 0.0, "magnetic_order": "none"}, "notes_on_the_results": {"notes": ["When HSE06 is made self-consistent with spin–orbit coupling, there is still no gap.", "The remaining notes are on the crystal's structure and ground state.", "Another structure of this formula, one built by analogy with a form of Ca₂Bi, in space group I4/mmm, lies 52 meV per atom below the crystal."]}, "run_times": {"this_property": ["HSE06 single point with band energies (6 atoms, 108 k-points, bands at 7 k-points): 12 s on 16 vCPUs (AMD EPYC).", "r²SCAN+SOC single point with band energies (6 atoms, 192 k-points, with a search for the band edges over many further k-points): 7 s on 16 vCPUs (AMD EPYC).", "HSE06+SOC single point with band energies (6 atoms, 108 k-points, bands at 3 k-points): 91 s on 16 vCPUs (AMD EPYC).", "r²SCAN single point, 2 runs (6 atoms): 4 s (75 k-points) and 9 s (576 k-points) on 4 vCPUs (Intel Xeon).", "r²SCAN single point with band energies (6 atoms, 294 k-points, bands at 157 k-points): 8 s on 4 vCPUs (AMD EPYC).", "Together these used 31 vCPU-minutes."]}}